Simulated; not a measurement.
{"formula": "CaPtGaAl2", "space_group": "I4mm", "property": "electric field gradients and quadrupole couplings", "method": {"name": "r²SCAN", "program": "dft", "known_error": "These runs use's own PAW data, which differ from the ground state's."}, "notes": ["The gradients are for atoms at rest. Vzz is the tensor's principal value of largest size. A coupling is the size of eQVzz/h, for the isotope's tabulated quadrupole moment Q (Stone, IAEA, INDC(NDS)-0833, 2021).", "Spin–orbit coupling is left out, which can move the gradients at and beside Pt. In our tests it moved some heavy elements' by next to nothing, and Bi's in Bi₂Se₃ by over half.", "We haven't compared a gradient at Pt with measurement, so the known error doesn't cover it."], "caution": "Some of these results are doubtful; see the notes after them.", "structure": {"cell": {"a": 4.185, "c": 10.963}, "sites": [["Ca", "2a", 0, 0, 0], ["Pt", "2a", 0, 0, 0.373], ["Ga", "2a", 0, 0, 0.6015], ["Al", "4b", 0, 0.5, 0.25]], "relaxed_in": "r²SCAN", "starting_structure": "a calculated one from the Open Quantum Materials Database"}, "values": {"sites": {"Ca": {"Vzz_1e21_V_per_m2": 1.97, "asymmetry": 0.0, "isotope": "43Ca", "quadrupole_coupling_size_MHz": 1.95, "highest_NQR_line_MHz": 0.417}, "Pt": {"Vzz_1e21_V_per_m2": -8.3, "asymmetry": 0.0, "Vzz_axis": "along c (towards a neighbouring Ga)"}, "Ga": {"Vzz_1e21_V_per_m2": -2.07, "asymmetry": 0.0, "isotope": "69Ga", "quadrupole_coupling_size_MHz": 8.54, "highest_NQR_line_MHz": 4.27}, "Al": {"Vzz_1e21_V_per_m2": 1.65, "asymmetry": 0.41, "isotope": "27Al", "quadrupole_coupling_size_MHz": 5.84, "highest_NQR_line_MHz": 1.7}}}, "ground_state": {"method": "r²SCAN", "program": "dft", "energy_above_hull_meV_per_atom": 38, "magnetic_order": "none"}, "notes_on_the_results": {"notes": ["At Pt, a coarser mesh of k-points changes the gradient by 9%.", "By Löwdin's projections in the DFT code, Pt's d orbitals hold 9.08 electrons, and dxy + dx²−y² − (dxz + dyz)/2 − dz² is +0.04, with z along the axis of Vzz. These counts move charge from anions to cations, so they compare only between sites with like neighbours, and to about 0.03 electron. A positive imbalance makes Vzz more positive, but uneven p orbitals, which aren't counted, often outweigh it.", "The gradient at Pt is what is left of large parts that cancel.", "At Ca, Ga and Al, a coarser mesh of k-points may change the gradient by up to a quarter, or by 0.04 × 10²¹ V/m² where it is small."]}, "run_times": {"this_property": ["r²SCAN single point with electric field gradients (5 atoms, 4,000 k-points): 54 s on 4 vCPUs (Intel Xeon).", "r²SCAN single point with electric field gradients on a coarser k-mesh as a check (5 atoms, 1,944 k-points): 24 s on 4 vCPUs (Intel Xeon).", "r²SCAN single point (5 atoms, 864 k-points): 12 s on 4 vCPUs (AMD EPYC).", "Together these used 6.0 vCPU-minutes."]}}